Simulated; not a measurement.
{"formula": "SrYIn2", "space_group": "P4/mmm", "property": "optical response and colour of a metal", "method": {"name": "r²SCAN", "program": "dft", "known_error": "In our tests on 21 metals, its reflectance near 633 nm missed the measured one by 4 percentage points in the median, but by 19 to 28 in copper, TiN and AuAl₂, and in an earlier test by 38 in VN."}, "notes": ["The spectrum is that of independent particles, without local fields or spin–orbit coupling. The free electrons' damping isn't calculated, but taken as 0.1 eV. The transitions between bands are smeared by 0.1 eV, and their lifetimes, which would smooth peaks and dips, are left out.", "A reflectance is a flat surface's at normal incidence, and the colour is that of its mirror reflection in daylight. They and ε are means over polarisations. The film is free-standing and has that mean ε, and the sunlight is AM1.5G. The sphere is far smaller than the wavelength, and a value for a range is a mean over photon energy.", "The lowest plasmon is taken as the first energy at which ε₁ rises through zero with an ε₂ under 2, or under 5 if that zero is sharp. The strongest peak of energy loss can lie far higher. Over 8 eV ε₁ often grazes zero, so the plasmon can be many eV wide, and another zero could have counted. Its energy hasn't been tested against measurement."], "caution": "The crystal's structure or ground state is in some doubt; see the notes after the results.", "values": {"unscreened_plasma_energy_of_free_electrons_eV": 4.6, "polarisation_of_plasmon_and_onset": "none, as they are those of the mean ε", "lowest_plasmon_eV": 11.61, "interband_onset_eV": null, "reflectance_percent": {"450 nm": 67, "550 nm": 62, "633 nm": 60, "650 nm": 59}, "permittivity_at_633_nm": {"ε1": -2.8, "ε2": 26}, "interband_ε2": {"0.5 eV": 15, "0.75 eV": 24, "1 eV": 21, "1.25 eV": 20, "1.5 eV": 22, "2 eV": 26, "3 eV": 7.9, "5 eV": 3.9}, "plasmonic_quality_−ε1/ε2_at_633_nm": 0.11, "colour_CIELAB": {"L*": 83, "a*": -1, "b*": -3, "C*": 4}, "sunlight_absorbed_by_an_opaque_piece_percent": 40, "daylight_through_a_10_nm_film_percent": 19, "width_of_hyperbolic_range_eV": 0.0, "absorption_of_a_small_sphere_in_water_um2_per_um3": {"400 to 700 nm": 17, "700 to 1350 nm": 5.9}, "mean_interband_ε2_from_800_to_2500_nm": 22}, "structure": {"cell": {"a": 5.565, "c": 3.803}, "sites": [["Sr", "1a", 0, 0, 0], ["Y", "1c", 0.5, 0.5, 0], ["In", "2e", 0, 0.5, 0.5]], "relaxed_in": "r²SCAN", "starting_structure": "a calculated one from the Alexandria database"}, "ground_state": {"method": "r²SCAN", "program": "dft", "energy_above_hull_meV_per_atom": 73, "magnetic_order": "none"}, "notes_on_the_results": {"notes": ["The mean ε₁ first rises through zero at 1.16 eV, but with an ε₂ of 22 that is too damped to count as a plasmon. The lowest zero that is sharp, or has little loss, is the plasmon at 11.61 eV.", "Up to 8 eV, the mean ε₂ of the transitions between bands has local peaks of 25 at 0.7 eV and 27 at 1.9 eV. It is already over 1 at 0.3 eV, the lowest energy that is looked at, so no onset is given. A clear window, in which it stays under 1 just above the plasmon, is looked for only where the plasmon lies under 5 eV.", "At 633 nm, depending on the polarisation, it reflects 58% across c and 64% along c, a contrast of 6 points.", "The absorption of a small sphere of it in water has no strong, clear peak between 0.5 and 5 eV, but rises to 122 μm² per μm³ by 5 eV. The sphere's plasmon needs ε₁ near −3.5 and a small ε₂.", "From 0.92 eV to 1.43 eV, ε₁ is negative for one polarisation and positive for another, and that is the widest of several such stretches. But to count as hyperbolic it has to be larger in size than ε₂ in both, and no such range is 0.05 eV wide. Within that stretch it comes nearest at 1.03 eV, where ε is −7.3 + 25i across c and 5.8 + 19i along c.", "The remaining notes are on the crystal's structure and ground state.", "The crystal's relaxation began in space group Cmmm with 4 atoms in the primitive cell, and ended within 0.03 Å of the higher symmetry of space group P4/mmm.", "Another structure of this formula, one from Alexandria in space group P4/mmm too but with its atoms arranged differently, lies 55 meV per atom below the crystal."]}, "run_times": {"this_property": ["r²SCAN single point with independent-particle optics (4 atoms, 512 k-points, 43 empty bands, k·p interpolation between the k-points): 5.7 min on 4 vCPUs (Intel Xeon)."]}}